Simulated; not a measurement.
{"formula": "Pd12Sn3Sb", "space_group": "P4/mmm", "property": "Bader charges", "method": {"name": "r²SCAN, with Bader's analysis of the density", "program": "our DFT code", "known_error": "In our tests on over 100 crystals, our DFT code's and VASP's mean charges of an element differed by 0.01 e in the median, and by about 0.3 e at most, in perchlorates, where our DFT code's match a calculation with all the electrons."}, "notes": ["Sites are numbered by element in the order of the structure's list, and are given only where an element's atoms differ by 0.05 e or more.", "A Bader charge is not an oxidation state: in a salt it's usually smaller, and in an alloy it also counts how the atoms share the space.", "Our own script averages the atoms' charges, and gives any maximum of the density on a bond between two like atoms of a non-metal or metalloid to those atoms.", "Electrons between the atoms, as in an electride, count as an atom's unless the density has a maximum there.", "The values leave out spin–orbit coupling."], "values": {"mean_charges_e": {"Pd": -0.27, "Sn": 0.86, "Sb": 0.65}, "charges_of_unlike_sites_e": {"Pd1": -0.29, "Pd2": -0.21, "Pd3": -0.29, "Pd4": -0.3, "Pd5": -0.25}, "mean_basin_volumes_Å3": {"Pd": 16.1, "Sn": 15.6, "Sb": 17.1}}, "structure": {"cell": {"a": 4.008, "c": 15.999}, "sites": [["Pd", "1a", 0, 0, 0], ["Pd", "1b", 0, 0, 0.5], ["Pd", "2g", 0, 0, 0.2507], ["Pd", "4i", 0, 0.5, 0.125], ["Pd", "4i", 0, 0.5, 0.3749], ["Sn", "1c", 0.5, 0.5, 0], ["Sn", "2h", 0.5, 0.5, 0.2481], ["Sb", "1d", 0.5, 0.5, 0.5]], "relaxed_in": "r²SCAN", "starting_structure": "a calculated one from the Alexandria database"}, "ground_state": {"method": "r²SCAN", "program": "our DFT code", "energy_above_hull_meV_per_atom": 11, "magnetic_order": "none"}, "run_times": {"this_property": ["Our DFT code, r²SCAN single point with Bader charges (16 atoms, 864 k-points): 21 s on 16 vCPUs (AMD EPYC)."]}}